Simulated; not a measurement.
{"formula": "Mg2AlTaN4", "space_group": "Pmn2_1", "property": "band gap under pressure", "method": {"name": "r²SCAN, from cells of slightly less and more volume with the shape and atoms relaxed, at 0 K", "program": "dft", "known_error": "In our tests of r²SCAN on nine mostly stiff crystals without moments, the gap's dE/d ln V was on average 1.0 eV from the measured one and its dE/dP 7 meV per GPa, though a soft crystal's error per GPa can be many times that."}, "notes": ["The slopes leave out spin–orbit coupling, which can change them.", "The remaining notes are on the crystal's structure and ground state.", "The gap in r²SCAN is typically 20 to 30% too narrow, by our tests."], "structure": {"cell": {"a": 6.572, "b": 5.822, "c": 5.156}, "sites": [["Mg", "4b", 0.2498, 0.1669, 0], ["Al", "2a", 0, 0.3327, 0.4915], ["Ta", "2a", 0, 0.6586, 0.9934], ["N", "2a", 0, 0.3492, 0.1252], ["N", "2a", 0, 0.6388, 0.6194], ["N", "4b", 0.2466, 0.1827, 0.589]], "relaxed_in": "r²SCAN", "starting_structure": "a calculated one from the Alexandria database"}, "values": {"gap_slope_with_pressure_meV_per_GPa": 15.9, "gap_slope_with_log_volume_eV": -2.36, "least_direct_gap_slope_with_log_volume_eV": -2.43, "hydrostatic_bulk_modulus_GPa": 148}, "ground_state": {"method": "r²SCAN", "program": "dft", "energy_above_hull_meV_per_atom": 54, "band_gap_eV": 3.94, "band_gap_with_spin_orbit_eV": 3.87, "magnetic_order": "none"}, "notes_on_the_results": {"notes": ["With 2% less and more volume (steps of 0.02 in ln V), and the shape and atoms relaxed, the pressure changes by +3.07 and −2.87 GPa, which is a bulk modulus of 148 GPa. Each 1% of volume changes a by 0.23%, b by 0.25% and c by 0.52%.", "The r²SCAN gap changes by +44 meV when squeezed and by −50 meV when stretched, so dE/d ln V is −2.36 eV and dE/dP is 15.9 meV per GPa.", "The least direct gap changes by +46 meV when squeezed and by −51 meV when stretched, so its dE/d ln V is −2.43 eV and its dE/dP is 16.4 meV per GPa."]}, "run_times": {"this_property": ["r²SCAN relaxation in a fixed cell, 8 runs (16 atoms, 200 k-points): from 12 s (2 steps) to 21 s (4 steps) on 16 vCPUs (AMD EPYC), summing to 2.1 min.", "r²SCAN single point with band energies, 3 runs (16 atoms, 48 k-points, bands at 46 k-points): 13 to 19 s each on 4 vCPUs (AMD EPYC), summing to 49 s.", "Together these used 36 vCPU-minutes."]}}